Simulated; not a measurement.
{"formula": "Mg5RhAu6", "space_group": "Immm", "property": "electric field gradients and quadrupole couplings", "method": {"name": "r²SCAN", "program": "dft", "known_error": "These runs use's own PAW data, which differ from the ground state's."}, "notes": ["The gradients are for atoms at rest. Vzz is the tensor's principal value of largest size. A coupling is the size of eQVzz/h, for the isotope's tabulated quadrupole moment Q (Stone, IAEA, INDC(NDS)-0833, 2021). A site's number counts its element's sites in the structure's order.", "Spin–orbit coupling is left out, which can move the gradients at and beside Au. In our tests it moved some heavy elements' by next to nothing, and Bi's in Bi₂Se₃ by over half."], "caution": "Some of these results are doubtful; see the notes after them.", "structure": {"cell": {"a": 4.385, "b": 7.011, "c": 13.253}, "sites": [["Mg", "2a", 0, 0, 0], ["Mg", "4i", 0, 0, 0.3486], ["Mg", "4j", 0.5, 0, 0.1727], ["Rh", "2d", 0.5, 0, 0.5], ["Au", "4h", 0, 0.2682, 0.5], ["Au", "8l", 0, 0.2461, 0.1669]], "relaxed_in": "r²SCAN", "starting_structure": "a calculated one from the Alexandria database"}, "values": {"sites": {"Mg1": {"Vzz_1e21_V_per_m2": -0.84, "asymmetry": 0.88, "isotope": "25Mg", "quadrupole_coupling_size_MHz": 4.05, "highest_NQR_line_MHz": 1.09}, "Mg2": {"Vzz_1e21_V_per_m2": 0.31, "asymmetry": 0.31, "isotope": "25Mg", "quadrupole_coupling_size_MHz": 1.49, "highest_NQR_line_MHz": 0.437}, "Mg3": {"Vzz_1e21_V_per_m2": -0.06, "asymmetry": 0.99, "isotope": "25Mg", "quadrupole_coupling_size_MHz": 0.306, "highest_NQR_line_MHz": 0.081}, "Rh": {"Vzz_1e21_V_per_m2": -1.2, "asymmetry": 0.63}, "Au1": {"Vzz_1e21_V_per_m2": 12.0, "asymmetry": 0.66, "Vzz_axis": "along c", "isotope": "197Au", "quadrupole_coupling_size_MHz": 159, "highest_NQR_line_MHz": 85.0}, "Au2": {"Vzz_1e21_V_per_m2": -15.5, "asymmetry": 0.47, "Vzz_axis": "along its bonds to Mg and Rh", "isotope": "197Au", "quadrupole_coupling_size_MHz": 204, "highest_NQR_line_MHz": 106}}}, "ground_state": {"method": "r²SCAN", "program": "dft", "energy_above_hull_meV_per_atom": 32, "magnetic_order": "none"}, "notes_on_the_results": {"notes": ["By Löwdin's projections in the DFT code, Au1's d orbitals hold 9.81 electrons, and dxy + dx²−y² − (dxz + dyz)/2 − dz² is −0.01, with z along the axis of Vzz; Au2's d orbitals hold 9.82 electrons, and dxy + dx²−y² − (dxz + dyz)/2 − dz² is +0.01, with z along the axis of Vzz. These counts move charge from anions to cations, so they compare only between sites with like neighbours, and to about 0.03 electron. A positive imbalance makes Vzz more positive, but uneven p orbitals, which aren't counted, often outweigh it.", "The gradient at Au1 and Au2 is less sure than the known error says. Those of linear gold(I) were 11 to 38% too small, and those of square-planar gold(III) up to 1.9 mm/s off, most of all where the measured one is near zero.", "At Mg1, Mg2, Mg3 and Rh, a coarser mesh of k-points may change the gradient by up to a quarter, or by 0.04 × 10²¹ V/m² where it is small.", "Where the asymmetry is near 1, Vzz's sign and axis say little."]}, "run_times": {"this_property": ["r²SCAN single point with electric field gradients (12 atoms, 960 k-points): 2.5 min on 4 vCPUs (Intel Xeon).", "r²SCAN single point with electric field gradients on a coarser k-mesh as a check (12 atoms, 480 k-points): 23 s on 4 vCPUs (Intel Xeon).", "r²SCAN single point (12 atoms, 480 k-points): 18 s on 16 vCPUs (AMD EPYC).", "Together these used 16 vCPU-minutes."]}}